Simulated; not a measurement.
{"material": "amorphous Zr₅₁Si₂₉N₂₀", "nominal_atomic_percent": {"N": 20.0, "Si": 29.0, "Zr": 51.0}, "how_its_cells_were_made": "The learned potential PET-MAD-S 1.6 cooled 6 melts of about 100 atoms (starting temperature 3200 to 3800 K) at 70 to 83 K/ps, with its pressure corrected to DFT's, to 45% of their starting temperature, and then to 300 K in a few ps. VASP, in r²SCAN at one k-point, without spin, then relaxed each glass's atoms and volume at 0 K. Springs keep nitrogen atoms from pairing while a cell is hot, so a real melt might lose that nitrogen as gas. So fast a quench leaves more disorder than a real glass has, and the composition may really crystallise or unmix. A quench can leave far fewer Si–N bonds than a sputtered film has.", "cell": "Number 3 of 6. One cell's values scatter about the glass's.", "atoms_in_the_cell": {"N": 20, "Si": 29, "Zr": 51}, "structure": {"method": "A learned potential's quench, relaxed in r²SCAN by VASP.", "cubic_cell_side_angstrom": 11.896, "positions_angstrom": {"N": [[9.25, 5.12, 5.33], [6.22, 6.28, 5.28], [10.01, 7.13, 10.42], [10.23, 7.6, 6.25], [10.26, 9.84, 11.82], [10.16, 0.74, 10.62], [1.36, 9.89, 10.83], [7.55, 9.64, 1.2], [6.13, 9.94, 3.77], [7.14, 8.8, 6.56], [5.72, 1.61, 2.31], [10.05, 2.05, 8.2], [10.08, 2.58, 5.79], [6.45, 6.6, 8.1], [11.04, 9.53, 8.23], [8.24, 0.45, 1.29], [0.38, 3.76, 4.87], [3.82, 5.83, 6.35], [6.96, 7.48, 10.71], [11.22, 3.78, 1.95]], "Si": [[2.02, 1.54, 10.84], [2.9, 9.16, 6.16], [4.79, 3.87, 11.47], [4.57, 1.69, 10.41], [3.91, 8.59, 9.27], [3.78, 10.73, 1.26], [3.12, 11.76, 3.47], [0.57, 4.76, 8.22], [11.79, 11.8, 5.61], [7.82, 11.35, 8.34], [6.14, 11.52, 10.33], [1.37, 7.25, 4.7], [10.06, 10.31, 4.52], [6.86, 2.52, 5.81], [0.14, 7.58, 1.7], [8.23, 3.9, 1.79], [0.15, 0.35, 1.96], [2.2, 6.59, 10.15], [8.7, 6.32, 2.13], [4.82, 7.18, 1.69], [3.52, 2.42, 6.96], [4.38, 10.43, 7.78], [0.74, 4.86, 10.81], [1.34, 0.66, 8.78], [6.49, 3.79, 9.72], [8.73, 3.84, 11.12], [2.93, 3.7, 2.9], [2.43, 7.34, 2.53], [10.41, 0.73, 3.63]], "Zr": [[9.64, 10.56, 1.92], [10.69, 11.71, 8.5], [5.48, 3.85, 2.2], [2.96, 5.4, 0.65], [6.71, 8.87, 8.84], [11.31, 2.64, 9.94], [6.79, 1.98, 0.24], [6.78, 5.62, 0.28], [4.59, 2.01, 4.37], [8.54, 11.23, 11.3], [8.74, 8.1, 0.03], [5.79, 9.05, 11.82], [3.76, 1.52, 1.18], [2.67, 8.59, 0.14], [8.23, 6.11, 9.54], [11.86, 2.42, 6.85], [6.32, 11.31, 2.13], [2.88, 3.68, 9.4], [6.37, 10.58, 5.74], [10.32, 7.61, 3.9], [7.41, 4.94, 4.27], [7.74, 1.71, 3.23], [4.13, 9.26, 3.58], [0.93, 2.95, 0.89], [10.58, 5.33, 0.55], [1.23, 1.82, 3.92], [2.27, 6.85, 7.48], [8.96, 3.74, 7.05], [5.07, 6.27, 9.83], [10.84, 7.32, 8.42], [8.42, 1.76, 9.49], [9.19, 9.49, 6.96], [10.18, 3.58, 3.95], [1.0, 9.89, 3.18], [9.05, 0.77, 6.1], [2.34, 4.33, 5.69], [5.49, 4.64, 7.06], [11.35, 5.67, 5.93], [5.53, 1.05, 7.98], [3.4, 11.11, 10.36], [2.56, 11.83, 6.31], [11.64, 8.38, 11.14], [0.01, 11.52, 11.34], [0.72, 5.15, 3.06], [1.3, 9.7, 8.7], [0.11, 9.08, 6.09], [4.31, 5.98, 4.14], [9.93, 1.9, 0.9], [5.17, 7.64, 6.63], [7.11, 8.29, 2.89], [8.12, 6.79, 6.5]]}}, "density": {"method": "The volume that VASP's r²SCAN gave after the learned potential's quench.", "known_error": "Against 31 measured amorphous metals it was 3% high on average, and its root-mean-square error in a change was 9%.", "g_per_cm3": 5.67}, "resistivity": {"method": "Calculated by the Kubo–Greenwood formula, in r²SCAN without spin, by our plane-wave PAW DFT code, at 500 eV on a shifted 3×3×3 mesh. The formula's delta function is broadened to a half-width of 0.1 eV at 1/e of its height. The conductivity is averaged over the axes. The structure is VASP's relaxed one, with no thermal motion, so the temperature enters only by the Fermi function. Spin–orbit coupling, localisation beyond the cell, and a real sample's impurities, voids and surfaces are left out.", "known_error": "It narrowly missed our bar on 93 measured amorphous metals with under 40% of Mn, Fe and Co. It was about 10% low on average, and the root-mean-square error of the logarithm was 26% (32% among films), against 53% for one constant. By a split made afterwards, the 71 that are based on transition metals give 21% against 28%, with 83% of clearly different pairs in the right order, where our bar is 85%. All ten that measure over 300 µΩ cm came out at 0.4 to 0.7 of that. Only one of the 93 held nitrogen, and none was a boride or phosphide of an early transition metal.", "cautions": ["Some of these results are doubtful; see the notes after them."], "at_300_k_microohm_cm": 254.0, "at_other_broadenings_microohm_cm": {"0.05 eV": 300.0, "0.2 eV": 238.0, "0.4 eV": 229.0}, "notes_on_the_results": {"cautions": ["In this cell, the program found no broadening at which the conductivity is level at 300 K.", "The ten checked alloys that were calculated at over 200 µΩ cm came out at 0.5 to 1.4 of their measured values, and mostly too low."]}}, "density_of_states": {"method": "Our sums over the same levels, in r²SCAN without spin, by our plane-wave PAW DFT code, each broadened by exp(−x²/s²) with s = 0.15 eV, and counting both spins.", "known_error": "It wasn't checked against measurements. A measured Sommerfeld coefficient is larger than the bare one, by the electrons' coupling to vibrations and spins.", "at_the_fermi_level_per_ev_and_atom": 0.44}, "run_times": ["r²SCAN ground state and Kubo–Greenwood sums in our DFT code (100 atoms): 158 s on 16 vCPUs (AMD EPYC)."]}